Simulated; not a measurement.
{"formula": "Y3Ni4Zn7", "space_group": "C2/m", "property": "optical response and colour of a metal", "method": {"name": "r²SCAN", "program": "dft", "known_error": "In our tests on 21 metals, its reflectance near 633 nm missed the measured one by 4 percentage points in the median, but by 19 to 28 in copper, TiN and AuAl₂, and in an earlier test by 38 in VN."}, "notes": ["The spectrum is that of independent particles, without local fields or spin–orbit coupling. The free electrons' damping isn't calculated, but taken as 0.1 eV. The transitions between bands are smeared by 0.1 eV, and their lifetimes, which would smooth peaks and dips, are left out.", "A reflectance is a flat surface's at normal incidence, and the colour is that of its mirror reflection in daylight. They and ε are means over polarisations. The film is free-standing and has that mean ε, and the sunlight is AM1.5G. The sphere is far smaller than the wavelength, and a value for a range is a mean over photon energy.", "The lowest plasmon is taken as the first energy at which ε₁ rises through zero with an ε₂ under 2, or under 5 if that zero is sharp. The strongest peak of energy loss can lie far higher. Over 8 eV ε₁ often grazes zero, so the plasmon can be many eV wide, and another zero could have counted. Its energy hasn't been tested against measurement."], "structure": {"cell": {"a": 14.576, "b": 4.198, "c": 8.811, "beta": 123.36}, "sites": [["Y", "2a", 0, 0, 0], ["Y", "4i", 0.3037, 0, 0.2984], ["Ni", "4i", 0.114, 0, 0.8286], ["Ni", "4i", 0.3226, 0, 0.6912], ["Zn", "2c", 0, 0, 0.5], ["Zn", "4i", 0.1365, 0, 0.4076], ["Zn", "4i", 0.3223, 0, 0.9757], ["Zn", "4i", 0.4962, 0, 0.716]], "relaxed_in": "r²SCAN", "starting_structure": "a guess, made by putting other elements into a known structure and scaling its cell"}, "values": {"unscreened_plasma_energy_of_free_electrons_eV": 3.69, "least_unscreened_plasma_energy_over_polarisations_eV": 2.87, "polarisation_of_plasmon_and_onset": "in the direction in which the crystal conducts best", "lowest_plasmon_eV": 13.41, "interband_onset_eV": null, "reflectance_percent": {"450 nm": 60, "550 nm": 59, "633 nm": 61, "650 nm": 62}, "permittivity_at_633_nm": {"ε1": -7.1, "ε2": 19}, "interband_ε2": {"0.5 eV": 91, "0.75 eV": 60, "1 eV": 44, "1.25 eV": 33, "1.5 eV": 27, "2 eV": 18, "3 eV": 11, "5 eV": 5.4}, "plasmonic_quality_−ε1/ε2_at_633_nm": 0.37, "colour_CIELAB": {"L*": 82, "a*": 0, "b*": 1, "C*": 1}, "sunlight_absorbed_by_an_opaque_piece_percent": 35, "daylight_through_a_10_nm_film_percent": 24, "width_of_hyperbolic_range_eV": 0.0, "absorption_of_a_small_sphere_in_water_um2_per_um3": {"400 to 700 nm": 18, "700 to 1350 nm": 4.5}, "mean_interband_ε2_from_800_to_2500_nm": 47}, "ground_state": {"method": "r²SCAN", "program": "dft", "energy_above_hull_meV_per_atom": 36, "magnetic_order": "none"}, "notes_on_the_results": {"notes": ["The free electrons' plasma energy is 3.69 eV (4.7 along b, 3.2 nearly perpendicular to the bc plane and 2.9 at 8° from c). The plasmon is given for light polarised in the direction in which the crystal conducts best. With the transitions between bands, the lowest plasmon lies at 13.41 eV, where that polarisation's ε₁ rises through zero and ε₂, with the free electrons' part, is 0.71.", "For light polarised in the direction in which the crystal conducts best, the ε₂ of the transitions between bands is already over 1 at 0.3 eV, the lowest energy that is looked at, so no onset is given. A clear window, in which it stays under 1 just above the plasmon, is looked for only where the plasmon lies under 5 eV.", "The absorption of a small sphere of it in water has no strong, clear peak between 0.5 and 5 eV, but rises to 86 μm² per μm³ by 5 eV. The sphere's plasmon needs ε₁ near −3.5 and a small ε₂."]}, "run_times": {"this_property": ["r²SCAN single point with independent-particle optics (14 atoms, 288 k-points, 200 bands, k·p interpolation between the k-points): 97 s on 16 vCPUs (AMD EPYC)."]}}